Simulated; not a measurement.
{"formula": "C10H22I2N10NiS2", "space_group": "P-1", "property": "refractive index and optical absorption", "method": {"name": "r²SCAN+rVV10 by independent particles, moved to HSE06's gap, without excitons, local fields, phonons or spin–orbit coupling", "program": "dft", "known_error": "We have no test on magnets, and in our tests on 54 other crystals with direct gaps over 1.2 eV, it missed the refractive index measured below the gap by 3% on average."}, "notes": ["In a magnet one shift for all transitions is crude, and those within an ion's own shell, which colour many such crystals, are missing. If p, d or f levels of I form a band edge, spin–orbit coupling mixes them, which can brighten a weak or forbidden transition, though not one that parity forbids, and can shrink the spread between polarisations.", "The onsets share the error of HSE06's gap. In our tests on 44 magnetic insulators of 3d metals, HSE06 missed the measured gap, mostly an edge of absorption, by 0.7 eV on average, and was usually too wide.", "Coordinates of k are in the reciprocal axes of the conventional cell.", "The remaining notes are on the crystal's structure and ground state.", "Without a U, the gap in r²SCAN+rVV10 of a compound with moments on an open d shell can be several times too narrow.", "r²SCAN+rVV10 can choose the wrong magnetic order, or give one to a crystal that really has none."], "caution": "The crystal's structure or ground state is in some doubt; see the notes after the results.", "structure": {"cell": {"a": 7.746, "b": 8.779, "c": 8.465, "alpha": 104.08, "beta": 91.18, "gamma": 111.09}, "sites": [["Ni", "1a", 0, 0, 0], ["C", "2i", 0.1452, 0.1672, 0.3737], ["C", "2i", 0.2484, 0.5664, 0.703], ["C", "2i", 0.2311, 0.1399, 0.5054], ["C", "2i", 0.2403, 0.9824, 0.4454], ["C", "2i", 0.2728, 0.8919, 0.8518], ["N", "2i", 0.1044, 0.0354, 0.2413], ["N", "2i", 0.1208, 0.8284, 0.9136], ["N", "2i", 0.1634, 0.9249, 0.2881], ["N", "2i", 0.2634, 0.1632, 0.963], ["N", "2i", 0.3479, 0.0607, 0.8678], ["H", "2i", 0.0656, 0.7, 0.8898], ["H", "2i", 0.1141, 0.5416, 0.6379], ["H", "2i", 0.1135, 0.2754, 0.3659], ["H", "2i", 0.1563, 0.8155, 0.2069], ["H", "2i", 0.2318, 0.5321, 0.819], ["H", "2i", 0.2605, 0.2514, 0.9051], ["H", "2i", 0.2853, 0.2245, 0.6259], ["H", "2i", 0.2958, 0.9078, 0.4997], ["H", "2i", 0.3209, 0.496, 0.6263], ["H", "2i", 0.3454, 0.2297, 0.0724], ["H", "2i", 0.4747, 0.1211, 0.8338], ["S", "2i", 0.4012, 0.7843, 0.7363], ["I", "2i", 0.2949, 0.5727, 0.189]], "relaxed_in": "r²SCAN+rVV10", "starting_structure": "a measured one from the Crystallography Open Database"}, "values": {"refractive_index_at_long_wavelengths": 1.75, "electronic_permittivity": 3.06, "refractive_index_at_589_nm": 1.78, "refractive_index_at_589_nm_by_polarisation": {"at 43° from a": 1.73, "at 38° from c": 1.75, "at 24° from b": 1.85}, "birefringence_at_long_wavelengths": 0.109, "birefringence_at_589_nm": 0.115, "abbe_number": 36, "onset_of_direct_absorption_at_1_per_μm_eV": 5.07, "onset_above_band_gap_eV": 0.12, "onset_of_direct_absorption_at_10_per_μm_eV": 5.75, "direct_absorption_at_589_nm_per_μm": 0, "efficiency_of_an_ideal_solar_cell_0.5_μm_thick_by_direct_absorption_percent": 0.0}, "ground_state": {"method": "r²SCAN+rVV10", "program": "dft", "energy_above_hull_meV_per_atom": 206, "magnetic_order": "ferromagnetic", "kind_of_order_is_decided_in_this_method": false}, "notes_on_the_results": {"notes": ["Every transition is moved up by 1.41 eV, which makes the least direct gap 4.96 eV, as in HSE06. That is also its band gap, to within 0.02 eV.", "The transition across r²SCAN+rVV10's least direct gap, at the zone-boundary point k = (0, 0.5, 0), is forbidden or nearly so: its Kane energy 2|p|²/m is under 0.01 eV. The first transition at that point whose mean Kane energy is 1 eV or more lies 1.12 eV higher.", "Some polarisation reaches 1 per μm at 4.99 eV, and at 5.45 eV all of them do, a spread of 0.46 eV. The first polarisation lies at 32° from a and the last at 34° from b, 56° apart. In between, the strongest absorption falls back to 1.4 per μm, at 5.04 eV.", "Up to 12 eV, the mean ε₂, smoothed by 0.1 eV, has peaks of 4.1 at 7.3 eV, 3.6 at 8.2 eV and 3.5 at 9.0 eV.", "The remaining notes are on the crystal's structure and ground state.", "Its volume ends 6% smaller than in the measured structure from which it began. The calculation leaves out thermal and zero-point expansion.", "The magnetic order is undecided, since the lowest states are too close to rank with confidence. The spins lie 7.7 Å or more apart and hardly couple, so they would be paramagnetic at all but the lowest temperatures."]}, "run_times": {"this_property": ["HSE06 single point with band energies (47 atoms, 12 k-points, bands at 6 k-points, spin-polarised): 92 s on 16 vCPUs (Intel Xeon).", "r²SCAN+rVV10 single point with independent-particle optics (47 atoms, 96 k-points, 48-point k-mesh for the optics, 215 bands, k·p interpolation between the k-points, spin-polarised): 3.7 min on 16 vCPUs (Intel Xeon).", "r²SCAN+rVV10 single point with independent-particle optics (47 atoms, 96 k-points, 1 k-point for the optics, 79 empty bands, spin-polarised): 3.6 min on 16 vCPUs (Intel Xeon).", "Together these used 2.4 vCPU-hours."]}}